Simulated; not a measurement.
{"formula": "K2Sn(NH2)6", "space_group": "R-3", "property": "self-trapping of a carrier as a small polaron", "of": {"carrier": "electron"}, "method": {"name": "r²SCAN supercell at one k-point, searched from several distortions in PBEsol, with the carrier's self-interaction avoided by taking its energy from an orbital of the distorted, neutral cell and its forces from a run with a twentieth of it", "program": "VASP 6.6.1, with our DFT code for the permittivities", "known_error": "In 34 cases in oxides and halides, of which only three were free holes, it agreed with measurement on whether a carrier traps itself."}, "notes": ["A starting distortion around a single atom was calculated for K and Sn, and for no other element.", "Only a few of the crystal's bonds and sites were distorted, so a trap elsewhere isn't ruled out.", "The values leave out spin–orbit coupling.", "The remaining notes are on the crystal's structure and ground state.", "The gap in r²SCAN is typically 20 to 30% too narrow, by our tests."], "structure": {"cell": {"a": 6.317, "c": 20.026}, "sites": [["K", "6c", 0, 0, 0.178], ["Sn", "3a", 0, 0, 0], ["N", "18f", 0.003, 0.2795, 0.0657], ["H", "18f", 0.0421, 0.7636, 0.2957], ["H", "18f", 0.0692, 0.5534, 0.2584]], "relaxed_in": "r²SCAN", "starting_structure": "a calculated one from the Materials Project"}, "values": {"trapping_energy_eV": 0.0}, "ground_state": {"method": "r²SCAN", "program": "our DFT code", "energy_above_hull_meV_per_atom": 0, "magnetic_order": "none"}, "notes_on_the_results": {"notes": ["The supercell has 84 atoms, and its images lie 9.9 Å apart. In that cell, at one mean-value k-point, away from Γ, VASP relaxed three starting distortions with PBEsol, in which none bound the electron, and then the likeliest of them with r²SCAN. In r²SCAN, at that k-point, the undistorted cell's lowest empty orbital is 50% on N, 22% on K, 14% on H and 14% on Sn, counting only what lies within spheres about the atoms, which would miss much of it if it is s-like.", "No self-trapped electron was found. From the likeliest starting structure it spread too far to count as localised in both functionals, even when the forces that it exerts on the atoms were artificially increased. So the trapping energy is given as 0. A large polaron, wider than the cell, isn't ruled out."]}, "run_times": {"this_property": ["Our DFT code, r²SCAN single point (21 atoms, 50 k-points): 6 s on 4 vCPUs (AMD EPYC).", "Our DFT code, r²SCAN DFPT Γ-point phonons, permittivity and Born charges with their ground state (21 atoms, 81 k-points, further k-points of its own for the field's response): 32 s on 16 vCPUs (AMD EPYC).", "pydefect, finite-size charge corrections: 4 s on 4 vCPUs (AMD EPYC)."]}}